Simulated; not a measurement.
{"formula": "BaPd2AsP", "space_group": "I4/mmm", "property": "plasma frequency and Fermi velocity", "method": {"name": "r²SCAN", "program": "The DFT code and BoltzTraP2 26.3.1", "known_error": "In our tests on 28 metals, its plasma frequencies missed the measured ones by 13% in the median and were mostly too high, most of all in the magnets Fe and FeSn, at 1.7 and 2.6 times the measured."}, "notes": ["BoltzTraP2 interpolated the bands from 13427 irreducible k-points. The sums over the Fermi surface are at 300 K, without spin–orbit coupling. The plasma frequency is Drude's, unscreened. All electrons are taken to have one mean free path λ, which isn't calculated. Correlations that make electrons heavier are left out."], "values": {"plasma_frequency_eV": 4.28, "rms_fermi_velocity_1e5_m_per_s": 6.54, "resistivity_times_mean_free_path_1e-16_ohm_m2": 18.5, "lowest_plasma_frequency_eV": 2.58, "highest_plasma_frequency_eV": 4.91, "resistivity_times_mean_free_path_along_best_axis_1e-16_ohm_m2": 14.2, "resistivity_times_mean_free_path_along_worst_axis_1e-16_ohm_m2": 47.8}, "structure": {"cell": {"a": 4.474, "c": 20.523}, "sites": [["Ba", "4e", 0, 0, 0.1275], ["Pd", "4c", 0, 0.5, 0], ["Pd", "4e", 0, 0, 0.2964], ["As", "4e", 0, 0, 0.4333], ["P", "4d", 0, 0.5, 0.25]], "relaxed_in": "r²SCAN", "starting_structure": "a calculated one, made by putting other elements into a structure from the Materials Project or the Crystallography Open Database and relaxing it with the learned potential PET-OMat"}, "ground_state": {"method": "r²SCAN", "program": "dft", "energy_above_hull_meV_per_atom": 15, "magnetic_order": "none"}, "notes_on_the_results": {"notes": ["The plasma frequency is 4.91 eV in the ab plane and 2.58 along c, with a root mean square of 4.28. On their own k-mesh, these sums have 0.34 states per eV and atom at the Fermi level.", "The resistivity times λ is 14.2 × 10⁻¹⁶ Ω m² in the ab plane and 47.8 along c, with a harmonic mean of 18.5."]}, "run_times": {"this_property": ["r²SCAN single point with band energies (10 atoms, 243 k-points, bands at 60 k-points): 19 s on 4 vCPUs (AMD EPYC).", "r²SCAN single point with band energies, 25 runs (10 atoms, 243 k-points): from 8 s (bands at 244 k-points) to 42 s (bands at 1,343 k-points) on 16 vCPUs, summing to 10 min.", "BoltzTraP2, band interpolation and Boltzmann transport, 5 runs (10 atoms, 6 bands): from 5 s (60 irreducible k-points) to 21 s (1,624 irreducible k-points) on 4 vCPUs (AMD EPYC), summing to 49 s.", "BoltzTraP2, band interpolation and Boltzmann transport, 2 runs (10 atoms, 6 bands): 95 s (4,499 irreducible k-points) and 14 min (13,427 irreducible k-points) on 32 vCPUs (Intel Xeon).", "Together these used 11 vCPU-hours."]}}